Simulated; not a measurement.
{"formula": "ScHfZr4Ge4", "space_group": "P4/m", "property": "plasma frequency and Fermi velocity", "method": {"name": "r²SCAN", "program": "The DFT code and BoltzTraP2 26.3.1", "known_error": "In our tests on 28 metals, its plasma frequencies missed the measured ones by 13% in the median and were mostly too high, most of all in the magnets Fe and FeSn, at 1.7 and 2.6 times the measured."}, "notes": ["BoltzTraP2 interpolated the bands from 378 irreducible k-points. The sums over the Fermi surface are at 300 K, without spin–orbit coupling. The plasma frequency is Drude's, unscreened. All electrons are taken to have one mean free path λ, which isn't calculated. Correlations that make electrons heavier are left out.", "These are the figures of the magnetic order that is given, and can change much with that order."], "caution": "The crystal's structure or ground state is in some doubt; see the notes after the results.", "structure": {"cell": {"a": 7.174, "c": 3.773}, "sites": [["Sc", "1a", 0, 0, 0], ["Hf", "1c", 0.5, 0.5, 0], ["Zr", "4k", 0.1722, 0.3352, 0.5], ["Ge", "4j", 0.1303, 0.6317, 0]], "relaxed_in": "r²SCAN", "starting_structure": "a calculated one, made by putting other elements into a structure from the Materials Project or the Crystallography Open Database and relaxing it with the learned potential PET-OMat"}, "values": {"plasma_frequency_eV": 2.59, "rms_fermi_velocity_1e5_m_per_s": 2.79, "resistivity_times_mean_free_path_1e-16_ohm_m2": 21.6, "lowest_plasma_frequency_eV": 2.31, "highest_plasma_frequency_eV": 3.06, "resistivity_times_mean_free_path_along_best_axis_1e-16_ohm_m2": 15.7, "resistivity_times_mean_free_path_along_worst_axis_1e-16_ohm_m2": 26.6, "spin_polarisation_of_current_percent": 16}, "ground_state": {"method": "r²SCAN", "program": "dft", "energy_above_hull_meV_per_atom": 18, "magnetic_order": "ferromagnetic"}, "notes_on_the_results": {"notes": ["The plasma frequency is 2.31 eV in the ab plane and 3.06 along c, with a root mean square of 2.59.", "The resistivity times λ is 26.6 × 10⁻¹⁶ Ω m² in the ab plane and 15.7 along c, with a harmonic mean of 21.6.", "The mean plasma frequency is 1.97 eV for the majority spin and 1.68 eV for the minority spin, which add in squares. In these sums the two spins have 0.35 and 0.29 states per eV and atom, with root-mean-square velocities of 2.86 and 2.70 × 10⁵ m/s. With one relaxation time, the current's spin polarisation is 16%, in favour of the majority spin.", "The remaining notes are on the crystal's structure and ground state.", "DFT often gives a metal weak moments that the real one lacks, so this one's may not be real."]}, "run_times": {"this_property": ["r²SCAN single point with band energies, 5 runs (10 atoms, 450 k-points, spin-polarised): from 22 s (bands at 63 k-points) to 39 s (bands at 320 k-points) on 16 vCPUs (AMD EPYC), summing to 2.6 min.", "BoltzTraP2, band interpolation and Boltzmann transport, 3 runs (10 atoms): from 4 s (12 bands, 63 irreducible k-points) to 4 s (13 bands, 378 irreducible k-points) on 4 vCPUs (AMD EPYC), summing to 12 s.", "Together these used 42 vCPU-minutes."]}}